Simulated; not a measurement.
{"formula": "Ca2MnRh4As3", "space_group": "P-4m2", "property": "orbital make-up of the electronic states", "method": {"name": "r²SCAN, with Löwdin's projections of the states", "program": "our DFT code", "known_error": "In our tests on 61 crystals, our DFT code and VASP agreed within 0.05 eV on a centre and 1 point on a share nine times in ten, but another choice of orbitals often changes a share by 10 to 60% of itself, and typically moves a centre by 0.1 eV, or by 0.3 for an early metal's d and 0.7 for a metal's p."}, "notes": ["Our DFT code projects the states on free atoms' orbitals, made orthogonal by Löwdin's method, and our own script averages over energy, so counts and shares are approximate.", "A shell's centre is the mean energy of the middle 80% of its filled states, over all its element's atoms, and its marks are the means around their 10% and 90% points. Its count includes its share of the bonds, so a formally empty shell has one too.", "Energies are from the Fermi level, and states are counted down to −12 eV, or −17 for As 4s and As 4p. A shell may have gaps between its marks, so its centre is a mean and needn't be a level. Weight in a distant band can pull a mark far out, and the centre too.", "Densities of states are of both spins, and are converged to about 5%, except beside narrow peaks and in dips. Those at the Fermi level are averaged over about 0.1 eV, so beside a steep edge they take in its tail.", "The rest of the states lies in shells that aren't named, such as most elements' outer s, or in no orbital, as between the atoms. Most metals' empty p shells aren't projected on, so their neighbours' counts and shares take in part of that weight.", "The empty d shell of Ca is projected on for the shares, and not for the counts.", "The d shell of Ca is wide enough to take in part of the neighbours' states, so its weight at the Fermi level can be too high.", "The remaining notes are on the crystal's structure and ground state.", "r²SCAN can give a metal moments that are too large, or that the real one lacks, and can choose the wrong order."], "structure": {"cell": {"a": 4.133, "c": 10.304}, "sites": [["Ca", "2g", 0, 0.5, 0.2504], ["Mn", "1a", 0, 0, 0], ["Rh", "1c", 0.5, 0.5, 0.5], ["Rh", "1d", 0, 0, 0.5], ["Rh", "2g", 0, 0.5, 0.8669], ["As", "1b", 0.5, 0.5, 0], ["As", "2g", 0, 0.5, 0.6353]], "relaxed_in": "r²SCAN", "starting_structure": "a calculated one from the Alexandria database"}, "values": {"filled_shells": {"Mn 3d": {"electrons_per_atom": 5.6, "centre_eV": -2.99, "lower_mark_eV": -4.6, "upper_mark_eV": -1.2}, "Rh 4d": {"electrons_per_atom": 8.4, "centre_eV": -2.86, "lower_mark_eV": -5.1, "upper_mark_eV": -1.2}, "As 4s": {"electrons_per_atom": 1.6, "centre_eV": -12.1, "lower_mark_eV": -12.6, "upper_mark_eV": -7.5}, "As 4p": {"electrons_per_atom": 3.8, "centre_eV": -4.38, "lower_mark_eV": -6.0, "upper_mark_eV": -0.9}}, "states_at_the_fermi_level_per_eV_per_atom": 0.44, "mean_states_per_eV_per_atom_in_ranges_from_the_fermi_level": {"−1.5 to 0 eV": 0.59, "−0.3 to 0 eV": 0.54, "0 to 0.3 eV": 0.32, "0 to 1.5 eV": 0.48}, "shares_at_the_fermi_level_percent": {"Rh 4d": 44, "As 4p": 29, "Ca 3d": 13, "Mn 3d": 5, "As 4s": 1, "the rest": 8}, "states_at_the_fermi_level_per_eV_per_atom_of_its_element": {"Ca 3d": 0.28, "Mn 3d": 0.2, "Rh 4d": 0.49, "As 4s": 0.022, "As 4p": 0.43}}, "ground_state": {"method": "r²SCAN", "program": "our DFT code", "energy_above_hull_meV_per_atom": 24, "magnetic_order": "antiferromagnetic"}, "notes_on_the_results": {"notes": ["Within 1.5 eV of the Fermi level the density of states, per eV and atom and averaged over about 0.1 eV, is highest (0.91) at −1.40 eV. Within 1.5 eV of the Fermi level it is lowest (0.30) at +0.15 eV."]}, "run_times": {"this_property": ["Our DFT code, r²SCAN single point with density of states, 2 runs (20 atoms, 7×7×7 k-mesh, 12×12×12 k-mesh for the density of states, spin-polarised): 5.7 to 7.0 min each on 16 vCPUs (AMD EPYC).", "Of these, the runs added for the analysis of the shells (methods run: r²SCAN) used 1.9 vCPU-hours.", "Of these, the runs added for the analysis of the Fermi level (methods run: r²SCAN) used 91 vCPU-minutes.", "A calculation may also rest on runs that weren't added for it."]}}